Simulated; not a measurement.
{"material": "amorphous Hf₀.₇Sm₀.₃O₁.₈₅ on GaN", "family": "amorphous insulators on GaN and silicon carbide", "design": {"channel": "GaN", "host": "Hf", "guest": "Sm", "share": 0.3, "nitrogen": 0}, "what": "one periodic stack of amorphous Hf₀.₇Sm₀.₃O₁.₈₅ and GaN(0001), with two interfaces", "formula": "Ga120Hf24Sm10H18N120O72", "method": "Quenched from the melt with the learned potential PET-MAD, and partly relaxed in r²SCAN (our DFT code) with the channel's inner planes held. The barriers use this stack's line-up, HSE06 edges for the channel, and dielectric-dependent PBE0 edges for the vibrating glass. The channel is two mirrored halves, whose backs are capped with hydrogen and face each other across a gap.", "check_against_measurements": {"summary": "Barriers for holes were compared with 18 photoemission values from three groups, mostly of simple oxides on GaN. A change of insulator within one group's values was 0.63 eV off, against 1.03 eV for predicting no change, but among the metal oxides alone it was hardly better than predicting no change. Barriers for electrons failed the same check (1.6 eV off, no better than no change), and oxynitrides, the interface's own dipole and the other properties are unchecked.", "properties": {"barrier for holes": {"bar": "missed, with an error in a change of 0.63 eV, where 0.5 was allowed and predicting no change gives 1.03", "least_change_taken_as_resolved": "0.65 eV"}}, "failed": {"barrier for electrons": "an error in a change of 1.63 eV, against a bar of 0.50 and 1.60 for predicting no change"}}, "known_limit": "Against 12 measured cases on GaN and SiC, ten of this method's conduction edges were within about 0.8 eV, as often high as low. MgO's was about 3 eV too low, and that of an oxide of Al and Ti 1.5 eV too high. So a change in the barrier for electrons between insulators was no better than predicting none. Where our DFT code holds a lanthanide's 4f shell in the core, it uses pslibrary's PAW files with an added f projector. That projector was set by agreement with VASP, so a repeat in VASP isn't wholly independent.", "caveats": ["The learned potential treated Sm as Y. DFT has Sm with its 4f shell in the core, so the edges leave out any 4f levels.", "By our own rule, a cell is partly crystallised if its cations' strongest Bragg peak is over half a perfect crystal's. Glassy ones have 0.15 to 0.4 of it, and some lie between.", "The hybrid's gaps of these glasses can miss those of real films by about 2 eV either way. Silica's is 9.9 eV against a measured 8.9 (Afanas'ev and Stesmans, 2000), and MgO's barriers on GaN are 2.3 eV for holes and 0.1 for electrons, against a measured 1.2 and 2.8 (Supardan and colleagues, 2019)."], "against_photoemission": "This very pair wasn't compared. In the check's HfO₂ on GaN, the barrier for holes is 0.31 eV above the median of 2 series of measurements (whose values span 1.3 eV). This design may miss by another amount.", "quench_ps": 13.8, "partly_crystallised": false, "strongest_bragg_peak_of_the_cations": 0.248, "barriers_ev": {"electrons": 2.322, "holes": 0.56}, "r2scan_gap_at_one_k_point_ev": 2.355, "largest_force_left_ev_angstrom": 0.106, "structure_from_learned_potential": {"lattice_angstrom": [[9.567, 5.524, 0.0], [-9.567, 5.524, 0.0], [0.0, 0.0, 44.799]], "sites_fractional": [["Ga", 0.997, 0.5066, 0.6312], ["Ga", 0.1696, 0.8377, 0.6283], ["Ga", 0.0002, 0.9983, 0.6223], ["Ga", 0.1661, 0.3348, 0.6258], ["Ga", 0.335, 0.6653, 0.6265], ["Ga", 0.3317, 0.1689, 0.6258], ["Ga", 0.4968, 0.4944, 0.6258], ["Ga", 0.6646, 0.8348, 0.6238], ["Ga", 0.4965, 0.0036, 0.6263], ["Ga", 0.6667, 0.3358, 0.628], ["Ga", 0.8293, 0.6716, 0.6274], ["Ga", 0.8323, 0.1668, 0.618], ["N", 0.1669, 0.6672, 0.6143], ["N", 0.3313, 0.0018, 0.6116], ["N", 0.1653, 0.1693, 0.611], ["N", 0.3315, 0.4988, 0.6113], ["N", 0.4971, 0.8364, 0.6119], ["N", 0.4999, 0.3303, 0.6113], ["N", 0.6616, 0.6656, 0.6118], ["N", 0.8332, 0.0007, 0.6096], ["N", 0.6652, 0.1672, 0.612], ["N", 0.8333, 0.5049, 0.6135], ["N", 0.0009, 0.8311, 0.6116], ["N", 0.9984, 0.3391, 0.6137], ["Ga", 0.1665, 0.6668, 0.5697], ["Ga", 0.3323, 0.9998, 0.5684], ["Ga", 0.1675, 0.1676, 0.5677], ["Ga", 0.3338, 0.5004, 0.5681], ["Ga", 0.4989, 0.8336, 0.5683], ["Ga", 0.5, 0.3327, 0.5683], ["Ga", 0.6663, 0.6656, 0.5682], ["Ga", 0.8332, 0.9987, 0.5663], ["Ga", 0.664, 0.1669, 0.5677], ["Ga", 0.8338, 0.5008, 0.5696], ["Ga", 0.0005, 0.8316, 0.5682], ["Ga", 0.0022, 0.337, 0.5682], ["N", 0.0, 0.5, 0.554], ["N", 0.1667, 0.8333, 0.554], ["N", 0.0, 0.0, 0.554], ["N", 0.1667, 0.3333, 0.554], ["N", 0.3333, 0.6667, 0.554], ["N", 0.3333, 0.1667, 0.554], ["N", 0.5, 0.5, 0.554], ["N", 0.6667, 0.8333, 0.554], ["N", 0.5, 0.0, 0.554], ["N", 0.6667, 0.3333, 0.554], ["N", 0.8333, 0.6667, 0.554], ["N", 0.8333, 0.1667, 0.554], ["Ga", 0.0, 0.5, 0.5103], ["Ga", 0.1667, 0.8333, 0.5103], ["Ga", 0.0, 0.0, 0.5103], ["Ga", 0.1667, 0.3333, 0.5103], ["Ga", 0.3333, 0.6667, 0.5103], ["Ga", 0.3333, 0.1667, 0.5103], ["Ga", 0.5, 0.5, 0.5103], ["Ga", 0.6667, 0.8333, 0.5103], ["Ga", 0.5, 0.0, 0.5103], ["Ga", 0.6667, 0.3333, 0.5103], ["Ga", 0.8333, 0.6667, 0.5103], ["Ga", 0.8333, 0.1667, 0.5103], ["N", 0.1667, 0.6667, 0.4961], ["N", 0.3333, 1.0, 0.4961], ["N", 0.1667, 0.1667, 0.4961], ["N", 0.3333, 0.5, 0.4961], ["N", 0.5, 0.8333, 0.4961], ["N", 0.5, 0.3333, 0.4961], ["N", 0.6667, 0.6667, 0.4961], ["N", 0.8333, 1.0, 0.4961], ["N", 0.6667, 0.1667, 0.4961], ["N", 0.8333, 0.5, 0.4961], ["N", 0.0, 0.8333, 0.4961], ["N", 1.0, 0.3333, 0.4961], ["Ga", 0.1667, 0.6667, 0.4524], ["Ga", 0.3333, 1.0, 0.4524], ["Ga", 0.1667, 0.1667, 0.4524], ["Ga", 0.3333, 0.5, 0.4524], ["Ga", 0.5, 0.8333, 0.4524], ["Ga", 0.5, 0.3333, 0.4524], ["Ga", 0.6667, 0.6667, 0.4524], ["Ga", 0.8333, 1.0, 0.4524], ["Ga", 0.6667, 0.1667, 0.4524], ["Ga", 0.8333, 0.5, 0.4524], ["Ga", 0.0, 0.8333, 0.4524], ["Ga", 1.0, 0.3333, 0.4524], ["N", 0.0, 0.5, 0.4381], ["N", 0.1667, 0.8333, 0.4381], ["N", 0.0, 0.0, 0.4381], ["N", 0.1667, 0.3333, 0.4381], ["N", 0.3333, 0.6667, 0.4381], ["N", 0.3333, 0.1667, 0.4381], ["N", 0.5, 0.5, 0.4381], ["N", 0.6667, 0.8333, 0.4381], ["N", 0.5, 0.0, 0.4381], ["N", 0.6667, 0.3333, 0.4381], ["N", 0.8333, 0.6667, 0.4381], ["N", 0.8333, 0.1667, 0.4381], ["Ga", 0.0, 0.5, 0.3944], ["Ga", 0.1667, 0.8333, 0.3944], ["Ga", 0.0, 0.0, 0.3944], ["Ga", 0.1667, 0.3333, 0.3944], ["Ga", 0.3333, 0.6667, 0.3944], ["Ga", 0.3333, 0.1667, 0.3944], ["Ga", 0.5, 0.5, 0.3944], ["Ga", 0.6667, 0.8333, 0.3944], ["Ga", 0.5, 0.0, 0.3944], ["Ga", 0.6667, 0.3333, 0.3944], ["Ga", 0.8333, 0.6667, 0.3944], ["Ga", 0.8333, 0.1667, 0.3944], ["N", 0.1667, 0.6667, 0.3801], ["N", 0.3333, 1.0, 0.3801], ["N", 0.1667, 0.1667, 0.3801], ["N", 0.3333, 0.5, 0.3801], ["N", 0.5, 0.8333, 0.3801], ["N", 0.5, 0.3333, 0.3801], ["N", 0.6667, 0.6667, 0.3801], ["N", 0.8333, 1.0, 0.3801], ["N", 0.6667, 0.1667, 0.3801], ["N", 0.8333, 0.5, 0.3801], ["N", 0.0, 0.8333, 0.3801], ["N", 1.0, 0.3333, 0.3801], ["H", 0.3333, 1.0, 0.3573], ["H", 0.1667, 0.1667, 0.3573], ["H", 0.3333, 0.5, 0.3573], ["H", 0.5, 0.8333, 0.3573], ["H", 0.6667, 0.6667, 0.3573], ["H", 0.6667, 0.1667, 0.3573], ["H", 0.8333, 0.5, 0.3573], ["H", 0.0, 0.8333, 0.3573], ["H", 1.0, 0.3333, 0.3573], ["Ga", 0.9994, 0.5017, 0.9997], ["Ga", 0.1666, 0.8331, 0.0001], ["Ga", 0.0054, 0.0002, 0.9979], ["Ga", 0.1641, 0.3272, 0.0001], ["Ga", 0.3338, 0.6619, 0.0023], ["Ga", 0.333, 0.165, 0.0011], ["Ga", 0.5017, 0.496, 0.9997], ["Ga", 0.6634, 0.8303, 0.0018], ["Ga", 0.4991, 0.9958, 0.001], ["Ga", 0.6704, 0.3307, 0.0004], ["Ga", 0.8306, 0.6651, 0.9989], ["Ga", 0.8362, 0.1632, 0.9999], ["N", 0.1663, 0.6662, 0.0144], ["N", 0.3335, 0.9982, 0.0145], ["N", 0.1672, 0.1637, 0.0151], ["N", 0.3339, 0.4936, 0.0141], ["N", 0.4979, 0.8306, 0.016], ["N", 0.5028, 0.3304, 0.0142], ["N", 0.6648, 0.6636, 0.0145], ["N", 0.8363, 0.997, 0.0136], ["N", 0.6684, 0.1631, 0.0138], ["N", 0.8313, 0.4999, 0.0143], ["N", 0.999, 0.8312, 0.0132], ["N", 0.9988, 0.3333, 0.014], ["Ga", 0.1662, 0.6667, 0.058], ["Ga", 0.3333, 0.9997, 0.0581], ["Ga", 0.1664, 0.166, 0.0581], ["Ga", 0.3336, 0.4986, 0.0579], ["Ga", 0.4998, 0.8331, 0.0589], ["Ga", 0.5007, 0.3332, 0.0579], ["Ga", 0.6666, 0.6659, 0.058], ["Ga", 0.8346, 0.9998, 0.0576], ["Ga", 0.6672, 0.1663, 0.0579], ["Ga", 0.8331, 0.5004, 0.0578], ["Ga", 0.9997, 0.8333, 0.0573], ["Ga", 1.0, 0.3336, 0.0577], ["N", 0.0, 0.5, 0.0723], ["N", 0.1667, 0.8333, 0.0723], ["N", 0.0, 0.0, 0.0723], ["N", 0.1667, 0.3333, 0.0723], ["N", 0.3333, 0.6667, 0.0723], ["N", 0.3333, 0.1667, 0.0723], ["N", 0.5, 0.5, 0.0723], ["N", 0.6667, 0.8333, 0.0723], ["N", 0.5, 0.0, 0.0723], ["N", 0.6667, 0.3333, 0.0723], ["N", 0.8333, 0.6667, 0.0723], ["N", 0.8333, 0.1667, 0.0723], ["Ga", 0.0, 0.5, 0.1159], ["Ga", 0.1667, 0.8333, 0.1159], ["Ga", 0.0, 0.0, 0.1159], ["Ga", 0.1667, 0.3333, 0.1159], ["Ga", 0.3333, 0.6667, 0.1159], ["Ga", 0.3333, 0.1667, 0.1159], ["Ga", 0.5, 0.5, 0.1159], ["Ga", 0.6667, 0.8333, 0.1159], ["Ga", 0.5, 0.0, 0.1159], ["Ga", 0.6667, 0.3333, 0.1159], ["Ga", 0.8333, 0.6667, 0.1159], ["Ga", 0.8333, 0.1667, 0.1159], ["N", 0.1667, 0.6667, 0.1302], ["N", 0.3333, 1.0, 0.1302], ["N", 0.1667, 0.1667, 0.1302], ["N", 0.3333, 0.5, 0.1302], ["N", 0.5, 0.8333, 0.1302], ["N", 0.5, 0.3333, 0.1302], ["N", 0.6667, 0.6667, 0.1302], ["N", 0.8333, 1.0, 0.1302], ["N", 0.6667, 0.1667, 0.1302], ["N", 0.8333, 0.5, 0.1302], ["N", 0.0, 0.8333, 0.1302], ["N", 1.0, 0.3333, 0.1302], ["Ga", 0.1667, 0.6667, 0.1739], ["Ga", 0.3333, 1.0, 0.1739], ["Ga", 0.1667, 0.1667, 0.1739], ["Ga", 0.3333, 0.5, 0.1739], ["Ga", 0.5, 0.8333, 0.1739], ["Ga", 0.5, 0.3333, 0.1739], ["Ga", 0.6667, 0.6667, 0.1739], ["Ga", 0.8333, 1.0, 0.1739], ["Ga", 0.6667, 0.1667, 0.1739], ["Ga", 0.8333, 0.5, 0.1739], ["Ga", 0.0, 0.8333, 0.1739], ["Ga", 1.0, 0.3333, 0.1739], ["N", 0.0, 0.5, 0.1882], ["N", 0.1667, 0.8333, 0.1882], ["N", 0.0, 0.0, 0.1882], ["N", 0.1667, 0.3333, 0.1882], ["N", 0.3333, 0.6667, 0.1882], ["N", 0.3333, 0.1667, 0.1882], ["N", 0.5, 0.5, 0.1882], ["N", 0.6667, 0.8333, 0.1882], ["N", 0.5, 0.0, 0.1882], ["N", 0.6667, 0.3333, 0.1882], ["N", 0.8333, 0.6667, 0.1882], ["N", 0.8333, 0.1667, 0.1882], ["Ga", 0.0, 0.5, 0.2319], ["Ga", 0.1667, 0.8333, 0.2319], ["Ga", 0.0, 0.0, 0.2319], ["Ga", 0.1667, 0.3333, 0.2319], ["Ga", 0.3333, 0.6667, 0.2319], ["Ga", 0.3333, 0.1667, 0.2319], ["Ga", 0.5, 0.5, 0.2319], ["Ga", 0.6667, 0.8333, 0.2319], ["Ga", 0.5, 0.0, 0.2319], ["Ga", 0.6667, 0.3333, 0.2319], ["Ga", 0.8333, 0.6667, 0.2319], ["Ga", 0.8333, 0.1667, 0.2319], ["N", 0.1667, 0.6667, 0.2462], ["N", 0.3333, 1.0, 0.2462], ["N", 0.1667, 0.1667, 0.2462], ["N", 0.3333, 0.5, 0.2462], ["N", 0.5, 0.8333, 0.2462], ["N", 0.5, 0.3333, 0.2462], ["N", 0.6667, 0.6667, 0.2462], ["N", 0.8333, 1.0, 0.2462], ["N", 0.6667, 0.1667, 0.2462], ["N", 0.8333, 0.5, 0.2462], ["N", 0.0, 0.8333, 0.2462], ["N", 1.0, 0.3333, 0.2462], ["H", 0.3333, 1.0, 0.2689], ["H", 0.1667, 0.1667, 0.2689], ["H", 0.3333, 0.5, 0.2689], ["H", 0.5, 0.8333, 0.2689], ["H", 0.6667, 0.6667, 0.2689], ["H", 0.6667, 0.1667, 0.2689], ["H", 0.8333, 0.5, 0.2689], ["H", 0.0, 0.8333, 0.2689], ["H", 1.0, 0.3333, 0.2689], ["O", 0.0225, 0.3406, 0.9155], ["O", 0.238, 0.4449, 0.8767], ["O", 0.0328, 0.7793, 0.7892], ["O", 0.2557, 0.8898, 0.9037], ["O", 0.3574, 0.8727, 0.7223], ["O", 0.8878, 0.4722, 0.7908], ["O", 0.6737, 0.3187, 0.9574], ["O", 0.3965, 0.3879, 0.7736], ["O", 0.2181, 0.5436, 0.718], ["Sm", 0.145, 0.226, 0.8528], ["O", 0.489, 0.6058, 0.9104], ["Hf", 0.3403, 0.5136, 0.7924], ["O", 0.7105, 0.3397, 0.8532], ["O", 0.8349, 0.1528, 0.9575], ["O", 0.2988, 0.1468, 0.6667], ["Hf", 0.1279, 0.1459, 0.6904], ["Sm", 0.2608, 0.4791, 0.9279], ["O", 0.7157, 0.8717, 0.8502], ["Hf", 0.0074, 0.1517, 0.928], ["O", 0.778, 0.9141, 0.9154], ["O", 0.0424, 0.0264, 0.9573], ["Hf", 0.5076, 0.234, 0.8655], ["O", 0.3702, 0.2862, 0.8512], ["O", 0.7391, 0.8621, 0.7828], ["Sm", 0.9733, 0.4246, 0.7184], ["Hf", 0.1227, 0.5463, 0.8707], ["O", 0.7265, 0.1657, 0.9067], ["Hf", 0.8856, 0.6145, 0.7664], ["O", 0.5453, 0.0692, 0.8557], ["Hf", 0.8594, 0.347, 0.9316], ["Sm", 0.6037, 0.4071, 0.7022], ["O", 0.4785, 0.6269, 0.8227], ["Hf", 0.6412, 0.7128, 0.749], ["O", 0.7086, 0.616, 0.7787], ["O", 0.1846, 0.5648, 0.7835], ["Hf", 0.0759, 0.8382, 0.8308], ["O", 0.1783, 0.8479, 0.9576], ["Sm", 0.7833, 0.1705, 0.8547], ["Hf", 0.6693, 0.6968, 0.9323], ["O", 0.9656, 0.2951, 0.7558], ["Hf", 0.5183, 0.3214, 0.9361], ["O", 0.3726, 0.6568, 0.6671], ["O", 0.9732, 0.5106, 0.9595], ["Hf", 0.3738, 0.891, 0.8678], ["O", 0.8381, 0.7604, 0.7266], ["Sm", 0.9835, 0.6972, 0.9255], ["Hf", 0.3453, 0.4882, 0.6926], ["Hf", 0.3382, 0.0248, 0.6964], ["O", 0.8748, 0.1683, 0.8097], ["O", 0.3245, 0.6532, 0.9614], ["Hf", 0.2944, 0.2115, 0.7517], ["O", 0.1754, 0.3614, 0.8133], ["O", 0.1478, 0.3103, 0.9598], ["O", 0.4847, 0.8715, 0.9063], ["O", 0.4807, 0.0066, 0.6677], ["O", 0.4741, 0.4566, 0.6657], ["O", 0.9804, 0.3838, 0.8466], ["Hf", 0.6565, 0.9918, 0.9315], ["O", 0.8647, 0.7489, 0.8416], ["O", 0.4948, 0.9729, 0.9597], ["O", 0.44, 0.6817, 0.7607], ["O", 0.6393, 0.8225, 0.9611], ["Sm", 0.4607, 0.5109, 0.8665], ["Sm", 0.9165, 0.075, 0.7675], ["O", 0.9855, 0.997, 0.663], ["Hf", 0.7944, 0.5465, 0.8647], ["O", 0.1681, 0.3302, 0.6675], ["O", 0.0197, 0.6619, 0.8587], ["O", 0.8193, 0.6774, 0.9576], ["O", 0.9467, 0.0709, 0.7142], ["Hf", 0.6933, 0.7318, 0.819], ["O", 0.4195, 0.1548, 0.9063], ["O", 0.2524, 0.3067, 0.7193], ["O", 0.0472, 0.9988, 0.8444], ["Hf", 0.824, 0.8811, 0.6935], ["O", 0.9949, 0.5247, 0.6723], ["Hf", 0.2614, 0.6894, 0.7472], ["O", 0.4488, 0.1986, 0.7242], ["O", 0.6387, 0.5404, 0.8409], ["O", 0.5233, 0.5627, 0.7177], ["O", 0.6719, 0.8738, 0.7217], ["O", 0.2876, 0.701, 0.8515], ["Sm", 0.9893, 0.7036, 0.6946], ["O", 0.8268, 0.7085, 0.668], ["O", 0.193, 0.1988, 0.9095], ["O", 0.2748, 0.9569, 0.842], ["Hf", 0.8817, 0.9019, 0.8752], ["O", 0.6823, 0.874, 0.6638], ["O", 0.1773, 0.0276, 0.7176], ["Sm", 0.507, 0.8509, 0.6912], ["O", 0.1772, 0.8523, 0.6699], ["O", 0.1843, 0.6293, 0.9127], ["Hf", 0.9961, 0.3743, 0.7992], ["O", 0.9438, 0.1147, 0.881], ["O", 0.1227, 0.1122, 0.7738], ["Hf", 0.2157, 0.0372, 0.9257], ["O", 0.8765, 0.4899, 0.9026], ["O", 0.3496, 0.1729, 0.9598], ["O", 0.0314, 0.9085, 0.9058], ["O", 0.6685, 0.3301, 0.6678], ["O", 0.8087, 0.4872, 0.7258], ["O", 0.5852, 0.4108, 0.895], ["Hf", 0.3255, 0.8061, 0.9367], ["O", 0.0627, 0.6501, 0.7373], ["O", 0.7893, 0.6874, 0.8972], ["O", 0.521, 0.4879, 0.9576]]}, "structure_after_r2scan": {"lattice_angstrom": [[9.567, 5.524, 0.0], [-9.567, 5.524, 0.0], [0.0, 0.0, 44.799]], "sites_fractional": [["Ga", 0.9981, 0.5076, 0.63], ["Ga", 0.1716, 0.8382, 0.6271], ["Ga", 0.001, 0.9974, 0.6223], ["Ga", 0.166, 0.3345, 0.6256], ["Ga", 0.3345, 0.6651, 0.626], ["Ga", 0.3341, 0.1692, 0.6256], ["Ga", 0.4965, 0.4946, 0.6255], ["Ga", 0.6647, 0.8346, 0.6246], ["Ga", 0.4982, 0.002, 0.6272], ["Ga", 0.6676, 0.3358, 0.6279], ["Ga", 0.829, 0.671, 0.6275], ["Ga", 0.8326, 0.1667, 0.6186], ["N", 0.1679, 0.6677, 0.6132], ["N", 0.3349, 0.0029, 0.6115], ["N", 0.1663, 0.1688, 0.611], ["N", 0.3311, 0.4983, 0.6109], ["N", 0.4984, 0.836, 0.6119], ["N", 0.5013, 0.3313, 0.6111], ["N", 0.6619, 0.6663, 0.6119], ["N", 0.8339, 0.0005, 0.61], ["N", 0.6655, 0.1666, 0.612], ["N", 0.833, 0.5048, 0.613], ["N", 0.0012, 0.8305, 0.6113], ["N", 0.9987, 0.3387, 0.6132], ["Ga", 0.1667, 0.6669, 0.5694], ["Ga", 0.3332, 0.0001, 0.5685], ["Ga", 0.1678, 0.1677, 0.5679], ["Ga", 0.3337, 0.5003, 0.5681], ["Ga", 0.4991, 0.8337, 0.5685], ["Ga", 0.5003, 0.3329, 0.5683], ["Ga", 0.6663, 0.6659, 0.5685], ["Ga", 0.8332, 0.9987, 0.5667], ["Ga", 0.664, 0.1667, 0.568], ["Ga", 0.8335, 0.501, 0.5695], ["Ga", 0.0003, 0.8313, 0.5682], ["Ga", 0.002, 0.3368, 0.5682], ["N", 0.0, 0.5, 0.554], ["N", 0.1667, 0.8333, 0.554], ["N", 0.0, 0.0, 0.554], ["N", 0.1667, 0.3333, 0.554], ["N", 0.3333, 0.6667, 0.554], ["N", 0.3333, 0.1667, 0.554], ["N", 0.5, 0.5, 0.554], ["N", 0.6667, 0.8333, 0.554], ["N", 0.5, 0.0, 0.554], ["N", 0.6667, 0.3333, 0.554], ["N", 0.8333, 0.6667, 0.554], ["N", 0.8333, 0.1667, 0.554], ["Ga", 0.0, 0.5, 0.5103], ["Ga", 0.1667, 0.8333, 0.5103], ["Ga", 0.0, 0.0, 0.5103], ["Ga", 0.1667, 0.3333, 0.5103], ["Ga", 0.3333, 0.6667, 0.5103], ["Ga", 0.3333, 0.1667, 0.5103], ["Ga", 0.5, 0.5, 0.5103], ["Ga", 0.6667, 0.8333, 0.5103], ["Ga", 0.5, 0.0, 0.5103], ["Ga", 0.6667, 0.3333, 0.5103], ["Ga", 0.8333, 0.6667, 0.5103], ["Ga", 0.8333, 0.1667, 0.5103], ["N", 0.1667, 0.6667, 0.4961], ["N", 0.3333, 1.0, 0.4961], ["N", 0.1667, 0.1667, 0.4961], ["N", 0.3333, 0.5, 0.4961], ["N", 0.5, 0.8333, 0.4961], ["N", 0.5, 0.3333, 0.4961], ["N", 0.6667, 0.6667, 0.4961], ["N", 0.8333, 1.0, 0.4961], ["N", 0.6667, 0.1667, 0.4961], ["N", 0.8333, 0.5, 0.4961], ["N", 0.0, 0.8333, 0.4961], ["N", 1.0, 0.3333, 0.4961], ["Ga", 0.1667, 0.6667, 0.4524], ["Ga", 0.3333, 1.0, 0.4524], ["Ga", 0.1667, 0.1667, 0.4524], ["Ga", 0.3333, 0.5, 0.4524], ["Ga", 0.5, 0.8333, 0.4524], ["Ga", 0.5, 0.3333, 0.4524], ["Ga", 0.6667, 0.6667, 0.4524], ["Ga", 0.8333, 1.0, 0.4524], ["Ga", 0.6667, 0.1667, 0.4524], ["Ga", 0.8333, 0.5, 0.4524], ["Ga", 0.0, 0.8333, 0.4524], ["Ga", 1.0, 0.3333, 0.4524], ["N", 0.0, 0.5, 0.4381], ["N", 0.1667, 0.8333, 0.4381], ["N", 0.0, 0.0, 0.4381], ["N", 0.1667, 0.3333, 0.4381], ["N", 0.3333, 0.6667, 0.4381], ["N", 0.3333, 0.1667, 0.4381], ["N", 0.5, 0.5, 0.4381], ["N", 0.6667, 0.8333, 0.4381], ["N", 0.5, 0.0, 0.4381], ["N", 0.6667, 0.3333, 0.4381], ["N", 0.8333, 0.6667, 0.4381], ["N", 0.8333, 0.1667, 0.4381], ["Ga", 0.0, 0.5, 0.3944], ["Ga", 0.1667, 0.8333, 0.3944], ["Ga", 0.0, 0.0, 0.3944], ["Ga", 0.1667, 0.3333, 0.3944], ["Ga", 0.3333, 0.6667, 0.3944], ["Ga", 0.3333, 0.1667, 0.3944], ["Ga", 0.5, 0.5, 0.3944], ["Ga", 0.6667, 0.8333, 0.3944], ["Ga", 0.5, 0.0, 0.3944], ["Ga", 0.6667, 0.3333, 0.3944], ["Ga", 0.8333, 0.6667, 0.3944], ["Ga", 0.8333, 0.1667, 0.3944], ["N", 0.1667, 0.6667, 0.3801], ["N", 0.3333, 1.0, 0.3801], ["N", 0.1667, 0.1667, 0.3801], ["N", 0.3333, 0.5, 0.3801], ["N", 0.5, 0.8333, 0.3801], ["N", 0.5, 0.3333, 0.3801], ["N", 0.6667, 0.6667, 0.3801], ["N", 0.8333, 1.0, 0.3801], ["N", 0.6667, 0.1667, 0.3801], ["N", 0.8333, 0.5, 0.3801], ["N", 0.0, 0.8333, 0.3801], ["N", 1.0, 0.3333, 0.3801], ["H", 0.3333, 1.0, 0.3573], ["H", 0.1667, 0.1667, 0.3573], ["H", 0.3333, 0.5, 0.3573], ["H", 0.5, 0.8333, 0.3573], ["H", 0.6667, 0.6667, 0.3573], ["H", 0.6667, 0.1667, 0.3573], ["H", 0.8333, 0.5, 0.3573], ["H", 0.0, 0.8333, 0.3573], ["H", 1.0, 0.3333, 0.3573], ["Ga", 0.999, 0.5022, 0.9999], ["Ga", 0.1687, 0.8359, 0.0002], ["Ga", 0.0065, 0.0021, 0.9983], ["Ga", 0.1626, 0.327, 0.0012], ["Ga", 0.335, 0.6651, 0.0024], ["Ga", 0.3339, 0.1669, 0.0017], ["Ga", 0.5021, 0.4983, 0.0001], ["Ga", 0.6644, 0.8325, 0.0018], ["Ga", 0.5006, 0.998, 0.0011], ["Ga", 0.6715, 0.3322, 0.001], ["Ga", 0.8309, 0.6664, 0.9995], ["Ga", 0.8366, 0.1647, 0.9998], ["N", 0.1666, 0.6678, 0.0143], ["N", 0.3352, 0.0001, 0.0147], ["N", 0.1682, 0.1647, 0.0157], ["N", 0.3337, 0.4956, 0.0142], ["N", 0.4995, 0.833, 0.0162], ["N", 0.5041, 0.333, 0.0145], ["N", 0.6654, 0.6657, 0.0147], ["N", 0.8374, 0.9989, 0.0137], ["N", 0.6691, 0.1644, 0.0142], ["N", 0.8321, 0.5016, 0.0148], ["N", 0.0005, 0.8327, 0.0134], ["N", 0.9979, 0.3344, 0.0145], ["Ga", 0.1661, 0.6669, 0.0579], ["Ga", 0.3335, 0.9998, 0.0581], ["Ga", 0.1664, 0.166, 0.0584], ["Ga", 0.3335, 0.4989, 0.0579], ["Ga", 0.5001, 0.8335, 0.0588], ["Ga", 0.5007, 0.3336, 0.058], ["Ga", 0.6666, 0.6663, 0.058], ["Ga", 0.8347, 0.0003, 0.0575], ["Ga", 0.6673, 0.1663, 0.0579], ["Ga", 0.8333, 0.5006, 0.0579], ["Ga", 0.9999, 0.8336, 0.0573], ["Ga", 0.9994, 0.3337, 0.0578], ["N", 0.0, 0.5, 0.0723], ["N", 0.1667, 0.8333, 0.0723], ["N", 0.0, 0.0, 0.0723], ["N", 0.1667, 0.3333, 0.0723], ["N", 0.3333, 0.6667, 0.0723], ["N", 0.3333, 0.1667, 0.0723], ["N", 0.5, 0.5, 0.0723], ["N", 0.6667, 0.8333, 0.0723], ["N", 0.5, 0.0, 0.0723], ["N", 0.6667, 0.3333, 0.0723], ["N", 0.8333, 0.6667, 0.0723], ["N", 0.8333, 0.1667, 0.0723], ["Ga", 0.0, 0.5, 0.1159], ["Ga", 0.1667, 0.8333, 0.1159], ["Ga", 0.0, 0.0, 0.1159], ["Ga", 0.1667, 0.3333, 0.1159], ["Ga", 0.3333, 0.6667, 0.1159], ["Ga", 0.3333, 0.1667, 0.1159], ["Ga", 0.5, 0.5, 0.1159], ["Ga", 0.6667, 0.8333, 0.1159], ["Ga", 0.5, 0.0, 0.1159], ["Ga", 0.6667, 0.3333, 0.1159], ["Ga", 0.8333, 0.6667, 0.1159], ["Ga", 0.8333, 0.1667, 0.1159], ["N", 0.1667, 0.6667, 0.1302], ["N", 0.3333, 1.0, 0.1302], ["N", 0.1667, 0.1667, 0.1302], ["N", 0.3333, 0.5, 0.1302], ["N", 0.5, 0.8333, 0.1302], ["N", 0.5, 0.3333, 0.1302], ["N", 0.6667, 0.6667, 0.1302], ["N", 0.8333, 1.0, 0.1302], ["N", 0.6667, 0.1667, 0.1302], ["N", 0.8333, 0.5, 0.1302], ["N", 0.0, 0.8333, 0.1302], ["N", 1.0, 0.3333, 0.1302], ["Ga", 0.1667, 0.6667, 0.1739], ["Ga", 0.3333, 1.0, 0.1739], ["Ga", 0.1667, 0.1667, 0.1739], ["Ga", 0.3333, 0.5, 0.1739], ["Ga", 0.5, 0.8333, 0.1739], ["Ga", 0.5, 0.3333, 0.1739], ["Ga", 0.6667, 0.6667, 0.1739], ["Ga", 0.8333, 1.0, 0.1739], ["Ga", 0.6667, 0.1667, 0.1739], ["Ga", 0.8333, 0.5, 0.1739], ["Ga", 0.0, 0.8333, 0.1739], ["Ga", 1.0, 0.3333, 0.1739], ["N", 0.0, 0.5, 0.1882], ["N", 0.1667, 0.8333, 0.1882], ["N", 0.0, 0.0, 0.1882], ["N", 0.1667, 0.3333, 0.1882], ["N", 0.3333, 0.6667, 0.1882], ["N", 0.3333, 0.1667, 0.1882], ["N", 0.5, 0.5, 0.1882], ["N", 0.6667, 0.8333, 0.1882], ["N", 0.5, 0.0, 0.1882], ["N", 0.6667, 0.3333, 0.1882], ["N", 0.8333, 0.6667, 0.1882], ["N", 0.8333, 0.1667, 0.1882], ["Ga", 0.0, 0.5, 0.2319], ["Ga", 0.1667, 0.8333, 0.2319], ["Ga", 0.0, 0.0, 0.2319], ["Ga", 0.1667, 0.3333, 0.2319], ["Ga", 0.3333, 0.6667, 0.2319], ["Ga", 0.3333, 0.1667, 0.2319], ["Ga", 0.5, 0.5, 0.2319], ["Ga", 0.6667, 0.8333, 0.2319], ["Ga", 0.5, 0.0, 0.2319], ["Ga", 0.6667, 0.3333, 0.2319], ["Ga", 0.8333, 0.6667, 0.2319], ["Ga", 0.8333, 0.1667, 0.2319], ["N", 0.1667, 0.6667, 0.2462], ["N", 0.3333, 1.0, 0.2462], ["N", 0.1667, 0.1667, 0.2462], ["N", 0.3333, 0.5, 0.2462], ["N", 0.5, 0.8333, 0.2462], ["N", 0.5, 0.3333, 0.2462], ["N", 0.6667, 0.6667, 0.2462], ["N", 0.8333, 1.0, 0.2462], ["N", 0.6667, 0.1667, 0.2462], ["N", 0.8333, 0.5, 0.2462], ["N", 0.0, 0.8333, 0.2462], ["N", 1.0, 0.3333, 0.2462], ["H", 0.3333, 1.0, 0.2689], ["H", 0.1667, 0.1667, 0.2689], ["H", 0.3333, 0.5, 0.2689], ["H", 0.5, 0.8333, 0.2689], ["H", 0.6667, 0.6667, 0.2689], ["H", 0.6667, 0.1667, 0.2689], ["H", 0.8333, 0.5, 0.2689], ["H", 0.0, 0.8333, 0.2689], ["H", 1.0, 0.3333, 0.2689], ["O", 0.0175, 0.3351, 0.9163], ["O", 0.2258, 0.4418, 0.8791], ["O", 0.0216, 0.7754, 0.7864], ["O", 0.2591, 0.8993, 0.9026], ["O", 0.3448, 0.8724, 0.7227], ["O", 0.8867, 0.467, 0.7914], ["O", 0.6757, 0.3196, 0.9587], ["O", 0.4042, 0.3887, 0.7691], ["O", 0.2176, 0.5428, 0.7182], ["Sm", 0.1449, 0.2298, 0.8526], ["O", 0.4967, 0.6097, 0.9105], ["Hf", 0.3416, 0.5118, 0.7868], ["O", 0.7185, 0.3517, 0.8512], ["O", 0.8312, 0.1524, 0.9577], ["O", 0.3052, 0.1496, 0.6662], ["Hf", 0.1334, 0.1472, 0.6894], ["Sm", 0.2629, 0.4731, 0.93], ["O", 0.7026, 0.8482, 0.8514], ["Hf", 0.0015, 0.1447, 0.9282], ["O", 0.778, 0.9141, 0.9154], ["O", 0.0397, 0.0231, 0.9579], ["Hf", 0.5187, 0.2629, 0.8671], ["O", 0.3754, 0.3047, 0.8538], ["O", 0.7395, 0.8589, 0.7835], ["Sm", 0.9662, 0.4107, 0.7164], ["Hf", 0.1136, 0.5454, 0.8734], ["O", 0.7234, 0.1676, 0.9072], ["Hf", 0.8785, 0.6016, 0.7659], ["O", 0.5341, 0.0837, 0.8577], ["Hf", 0.8582, 0.3478, 0.931], ["Sm", 0.5994, 0.4088, 0.7022], ["O", 0.4865, 0.6335, 0.8139], ["Hf", 0.6461, 0.7194, 0.7491], ["O", 0.7042, 0.6094, 0.7775], ["O", 0.1867, 0.5698, 0.7835], ["Hf", 0.0739, 0.835, 0.8277], ["O", 0.1864, 0.8559, 0.9579], ["Sm", 0.7801, 0.1747, 0.8548], ["Hf", 0.6753, 0.7017, 0.9324], ["O", 0.977, 0.2994, 0.7566], ["Hf", 0.5231, 0.3271, 0.9375], ["O", 0.3655, 0.6525, 0.6661], ["O", 0.9708, 0.5076, 0.9598], ["Hf", 0.3715, 0.8949, 0.867], ["O", 0.8374, 0.7614, 0.7263], ["Sm", 0.9925, 0.7043, 0.926], ["Hf", 0.3412, 0.488, 0.6919], ["Hf", 0.3429, 0.0243, 0.6955], ["O", 0.8844, 0.17, 0.8097], ["O", 0.3317, 0.6632, 0.9618], ["Hf", 0.2998, 0.2041, 0.7506], ["O", 0.1896, 0.3721, 0.812], ["O", 0.1361, 0.3021, 0.9616], ["O", 0.4866, 0.8753, 0.9059], ["O", 0.4857, 0.0012, 0.6684], ["O", 0.4675, 0.4523, 0.6648], ["O", 0.9885, 0.3842, 0.8465], ["Hf", 0.6563, 0.9927, 0.9316], ["O", 0.8655, 0.7422, 0.841], ["O", 0.4981, 0.9765, 0.9598], ["O", 0.44, 0.692, 0.7563], ["O", 0.6423, 0.8252, 0.9613], ["Sm", 0.4431, 0.5638, 0.8628], ["Sm", 0.9204, 0.0722, 0.767], ["O", 0.9907, 0.9921, 0.6629], ["Hf", 0.7976, 0.5513, 0.8654], ["O", 0.1624, 0.3283, 0.6671], ["O", 0.0302, 0.6669, 0.8564], ["O", 0.8179, 0.6765, 0.9585], ["O", 0.954, 0.0802, 0.7124], ["Hf", 0.6978, 0.7231, 0.8181], ["O", 0.4173, 0.1708, 0.9066], ["O", 0.2647, 0.3062, 0.7178], ["O", 0.0493, 0.9931, 0.844], ["Hf", 0.8278, 0.885, 0.6934], ["O", 0.9971, 0.5277, 0.6706], ["Hf", 0.2537, 0.6899, 0.7474], ["O", 0.4528, 0.1909, 0.7241], ["O", 0.6286, 0.5423, 0.8458], ["O", 0.5261, 0.5883, 0.7142], ["O", 0.6902, 0.8909, 0.7238], ["O", 0.3067, 0.6933, 0.8572], ["Sm", 0.9978, 0.7119, 0.6946], ["O", 0.8222, 0.7047, 0.6677], ["O", 0.1916, 0.2068, 0.9113], ["O", 0.2748, 0.9246, 0.834], ["Hf", 0.8827, 0.9001, 0.8749], ["O", 0.683, 0.8744, 0.6645], ["O", 0.178, 0.0249, 0.7164], ["Sm", 0.5035, 0.8377, 0.6954], ["O", 0.1858, 0.8561, 0.668], ["O", 0.1827, 0.6343, 0.9148], ["Hf", 0.0038, 0.3778, 0.7997], ["O", 0.9381, 0.1091, 0.8809], ["O", 0.1334, 0.1107, 0.7743], ["Hf", 0.2206, 0.0474, 0.926], ["O", 0.9034, 0.4962, 0.8997], ["O", 0.3513, 0.1758, 0.9609], ["O", 0.0361, 0.9246, 0.9058], ["O", 0.6695, 0.3273, 0.6676], ["O", 0.8043, 0.4792, 0.7261], ["O", 0.6247, 0.4163, 0.8996], ["Hf", 0.3291, 0.8109, 0.9363], ["O", 0.0547, 0.6394, 0.7373], ["O", 0.8018, 0.6953, 0.898], ["O", 0.5177, 0.4904, 0.9582]]}, "definitions": "The barrier for holes is the channel's valence edge less the insulator's, and that for electrons is the insulator's conduction edge less the channel's. By our own rule, the glass's valence edge passes over one filled level for every 20 anions, which in oxides usually puts it 0.2 to 0.7 eV under the highest, and with nitrogen can put it further. Its conduction edge passes over up to as many empty levels that are spread over fewer than ten atoms.", "run_times": ["r²SCAN and HSE06 on the channel's crystal in our DFT code (4 atoms): 11 s on 16 vCPUs (Intel Xeon).", "melt, quench and vibrations of the glass with PET-MAD, 6 runs (97 atoms): 1,700 to 1,896 s each on 4 vCPUs (AMD EPYC).", "r²SCAN relaxation of the glass in our DFT code, 6 runs (97 atoms): 146 to 876 s each on 16 vCPUs (AMD EPYC, Intel Xeon).", "levels of the glass in our DFT code, once with HSE06 and twice with dielectric-dependent PBE0, 6 runs (97 atoms): 410 to 712 s each on 16 vCPUs (AMD EPYC, Intel Xeon).", "melt and quench of the insulator on the channel with PET-MAD, 10 runs (274 atoms): 777 to 2,277 s each on 16 vCPUs (AMD EPYC, Intel Xeon).", "r²SCAN relaxation of the stack in our DFT code, 10 runs (364 atoms): 471 to 850 s each on 16 vCPUs (AMD EPYC, Intel Xeon)."]}